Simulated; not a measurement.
{"material": "Cmcm Pd₃Te₂(110) on P6₃/mcm Sc₅Si₃(0001)", "family": "joints between two conductors", "design": {"substrate": "Sc5Si3", "film": "Pd3Te2", "fit": 1}, "method": "One abrupt interface between two stoichiometric slabs in vacuum, at 0 K, with the film strained to the substrate. Each crystal was relaxed beforehand in r²SCAN+rVV10 in VASP. The learned potential PET-MAD ranked its faces and endings, and with D3 chose the arrangement, and but for a ferromagnet set the film's thinning and inner displacements and each slab's far face, which DFT holds as they are. r²SCAN+rVV10 in our DFT code (PAW, 480 eV, dipole correction) relaxed up to 6 Å on each side of the interface, and the same atoms of each slab alone, for up to three pairs of endings. The values are those of the pair with the highest work of separation less what its two cuts cost in the potential.", "check_against_measurements": {"summary": "The works were compared with published values for 30 pairs. The 6 pairs of solid elements, whose values rest on estimated surface energies, were 0.27 J/m² off (root mean square), but the 24 of a metal on a carbide, nitride or boride, mostly measured as liquid drops and then raised by 28% (the median by which the solid metals' calculated surface energies exceed their liquids' measured surface tensions), were 1.3 J/m² too high on average, and their differences hardly beat predicting none (1.15 against 1.26 J/m²). The work functions of 41 faces, nearly all of elements, were 0.31 eV off, and 0.11 eV too low on average. Works between other compounds, and the distance, are unchecked. About a fifth of the library was added after this comparison: most of its magnets, ordered alloys and semimetals, every crystal of over 24 atoms, and those with Pr, Nd or a noble gas.", "properties": {"work of separation": {"bar": "missed, with an error in a change of 1.18 J/m², against a bar of 0.45 and 1.44 for predicting no change", "least_change_taken_as_resolved": "1.45 J/m²"}, "contact potential": {"bar": "missed, with an error in a change of 0.41 eV, against a bar of 0.30 and 0.82 for predicting no change", "least_change_taken_as_resolved": "0.45 eV"}}}, "known_limit": "Where a line on other endings gives only their values, their warnings weren't printed. Such an ending may have a field, charge in its bands, next to no gap or rearranged atoms, as about half of those in a test of junctions did.", "warnings": ["Nothing tests whether the two crystals would react, or whether this interface could be grown. Other faces, endings or oxygen contents can give very different values."], "caution": "Some of these results are doubtful; see the notes after them.", "substrate": {"formula": "Sc5Si3", "space_group": "P6_3/mcm", "lattice_lengths_A": [7.882, 7.882, 5.826], "face": "(0001)", "cells_in_the_ending": 1, "outer_planes_before_relaxing": "Sc₂, Sc₃Si₃ at 1.5 Å, Sc₂ at 2.9 Å", "bare_work_function_eV": 2.47}, "film": {"formula": "Pd3Te2", "space_group": "Cmcm", "lattice_lengths_A": [3.875, 12.691, 7.969], "face": "(110)", "cells_in_the_ending": 1, "outer_planes_before_relaxing": "Pd₂Te, Pd₂ at 0.9 Å, Pd₂Te at 1.6 Å, Te₂ at 2.7 Å", "bare_work_function_eV": 4.97}, "fit": "2 cells of Pd₃Te₂(110) on 2 of Sc₅Si₃(0001), with [001] along [11-20], in 107.6 Å² and 144 atoms; the film is strained by +2.9% and −1.1% in the plane and −0.9% along its normal", "values": {"work_of_separation_J_per_m2": 3.31, "shortest_distance_across_A": 2.41, "contact_potential_eV": 2.49}, "standard_errors": {}, "definitions": {"work_of_separation_J_per_m2": "The energy to part the interface into two relaxed slabs, with the film still strained.", "shortest_distance_across_A": "The shortest distance between an atom of the substrate and one of the film.", "contact_potential_eV": "The film's work function less the substrate's, on the bare faces that join."}, "search": ["the learned potential PET-MAD, with D3's dispersion, relaxed 120 placings of 9 pairs of endings, and has a work of separation of 3.51 J/m² for this one", "Sc₅Si₃ ends, before relaxing and in one cell of its face, in Sc₂, Sc₃Si₃ at 1.5 Å, Sc₂ at 2.9 Å", "Pd₃Te₂ ends, before relaxing and in one cell of its face, in Pd₂Te, Pd₂ at 0.9 Å, Pd₂Te at 1.6 Å, Te₂ at 2.7 Å"], "other_endings": ["in the same DFT with Sc₅Si₃ ending in Sc, Sc₃Si₃ at 1.5 Å, Sc₂ at 2.9 Å, which ranks 0.29 J/m² behind: contact potential +2.24 eV and work of separation 2.99 J/m²", "in the same DFT with Pd₃Te₂ ending in Te, Pd₂Te at 1.2 Å, Pd₂ at 1.9 Å, Pd₂Te at 2.6 Å, which ranks 0.40 J/m² behind: contact potential +2.42 eV and work of separation 2.86 J/m²"], "bonding": "shortest distance across 2.41 Å (Pd–Si, the film's atom first); contacts within 1.17 times their covalent radii and 0.7 Å of both atoms' shortest: Pd–Si 5.6 per nm² at 2.41–2.69 Å, Pd–Sc 25.1 per nm² at 2.53–3.38 Å, Te–Sc 7.4 per nm² at 2.80–3.15 Å", "structure": {"cell_A": [[7.882, 0.0, 0.0], [0.0, 13.653, 0.0], [0.0, 0.0, 38.4]], "symbols": "Sc Sc Sc Si Si Si Sc Sc Sc Sc Sc Si Si Si Sc Sc Sc Sc Sc Si Si Si Sc Sc Sc Sc Sc Si Si Si Sc Sc Sc Sc Sc Si Si Si Sc Sc Sc Sc Sc Si Si Si Sc Sc Sc Sc Sc Si Si Si Sc Sc Sc Sc Sc Si Si Si Sc Sc Te Te Te Pd Pd Pd Pd Pd Pd Te Te Te Te Pd Pd Pd Pd Pd Pd Te Te Te Te Pd Pd Pd Pd Pd Pd Te Te Te Te Pd Pd Pd Pd Pd Pd Te Te Te Te Pd Pd Pd Pd Pd Pd Te Te Te Te Pd Pd Pd Pd Pd Pd Te Te Te Te Pd Pd Pd Pd Pd Pd Te Te Te Te Pd Pd Pd Pd Pd Pd Te", "substrate_atoms": 64, "positions_from_the_learned_potential_A": [[6.85, 1.79, 7.05], [6.0, 6.82, 7.05], [2.91, 5.04, 7.06], [5.43, 4.25, 7.09], [4.9, 0.0, 7.09], [1.49, 2.57, 7.08], [3.94, 2.28, 8.24], [7.88, 4.55, 8.24], [4.91, 5.15, 9.82], [2.0, 6.83, 9.83], [0.97, 1.68, 9.82], [6.34, 2.68, 9.8], [3.09, 0.0, 9.8], [2.4, 4.15, 9.81], [7.88, 4.55, 11.24], [3.94, 2.28, 11.24], [6.93, 1.65, 12.64], [5.86, 6.81, 12.7], [2.99, 5.17, 12.67], [5.5, 4.14, 12.64], [4.74, 0.0, 12.8], [1.56, 2.69, 12.71], [4.0, 2.37, 14.14], [7.84, 4.47, 14.15], [4.89, 5.16, 15.59], [1.96, 6.79, 15.41], [0.95, 1.65, 15.55], [6.29, 2.8, 15.73], [3.22, 0.02, 15.19], [2.35, 4.05, 15.52], [0.16, 4.51, 17.26], [3.88, 2.24, 17.14], [2.91, 8.62, 7.05], [2.06, 13.65, 7.05], [6.85, 11.87, 7.06], [1.49, 11.07, 7.09], [0.96, 6.83, 7.09], [5.43, 9.4, 7.08], [7.88, 9.1, 8.24], [3.94, 11.37, 8.24], [0.97, 11.97, 9.82], [5.94, 0.0, 9.83], [4.91, 8.51, 9.82], [2.39, 9.5, 9.8], [7.03, 6.83, 9.8], [6.34, 10.98, 9.81], [3.94, 11.38, 11.24], [7.88, 9.1, 11.24], [2.99, 8.48, 12.66], [1.89, 0.0, 12.64], [6.93, 11.99, 12.65], [1.56, 10.96, 12.68], [0.83, 6.83, 12.72], [5.5, 9.5, 12.7], [0.01, 9.16, 14.17], [4.0, 11.28, 14.18], [1.0, 12.03, 15.38], [5.94, 0.05, 15.46], [4.95, 8.53, 15.56], [2.32, 9.67, 15.64], [7.09, 6.79, 15.4], [6.37, 10.93, 15.79], [4.0, 11.43, 17.2], [0.07, 8.83, 17.16], [4.28, 1.15, 31.35], [0.5, 1.16, 31.35], [6.34, 11.42, 30.83], [0.87, 12.48, 30.08], [3.93, 12.47, 30.08], [6.34, 0.35, 29.86], [2.4, 1.23, 29.49], [7.77, 2.86, 29.27], [4.91, 2.86, 29.28], [2.4, 10.7, 28.86], [4.4, 0.35, 27.77], [0.39, 0.35, 27.77], [6.34, 3.51, 26.96], [0.96, 11.43, 26.62], [3.82, 11.43, 26.62], [6.33, 12.94, 26.12], [2.4, 0.19, 25.85], [7.79, 1.71, 25.38], [4.91, 1.74, 25.38], [2.39, 2.78, 25.12], [4.36, 12.82, 24.15], [0.42, 12.81, 24.15], [6.35, 2.36, 23.17], [0.94, 3.43, 22.91], [3.82, 3.4, 22.92], [6.3, 11.77, 22.4], [2.35, 12.66, 22.12], [7.57, 0.59, 21.62], [4.76, 0.6, 21.93], [2.27, 1.62, 21.43], [4.36, 11.76, 20.5], [0.34, 11.83, 20.5], [6.74, 1.53, 19.14], [1.52, 2.51, 18.81], [4.22, 2.37, 19.87], [6.23, 10.51, 18.41], [1.5, 10.96, 17.93], [7.2, 12.83, 17.48], [4.68, 13.64, 18.49], [1.99, 0.01, 17.8], [4.28, 7.98, 31.35], [0.5, 7.98, 31.35], [6.34, 4.59, 30.83], [0.87, 5.65, 30.08], [3.93, 5.64, 30.08], [6.34, 7.18, 29.86], [2.4, 8.06, 29.49], [7.77, 9.69, 29.27], [4.91, 9.68, 29.28], [2.4, 3.88, 28.86], [4.4, 7.18, 27.77], [0.39, 7.17, 27.77], [6.34, 10.33, 26.96], [0.96, 4.6, 26.62], [3.82, 4.6, 26.62], [6.33, 6.12, 26.12], [2.4, 7.02, 25.85], [7.79, 8.54, 25.38], [4.91, 8.57, 25.38], [2.39, 9.61, 25.12], [4.36, 5.99, 24.15], [0.42, 5.99, 24.15], [6.35, 9.19, 23.17], [0.94, 10.26, 22.91], [3.82, 10.23, 22.92], [6.38, 4.91, 22.33], [2.38, 5.78, 22.06], [7.83, 7.37, 21.83], [4.93, 7.35, 21.85], [2.46, 8.41, 21.51], [4.41, 4.92, 20.46], [0.48, 4.71, 20.35], [6.22, 8.18, 19.67], [0.7, 9.28, 19.84], [3.63, 9.53, 19.25], [5.66, 3.94, 18.15], [2.92, 4.74, 17.82], [0.97, 6.74, 18.6], [6.13, 6.62, 17.58], [3.43, 7.34, 17.74]], "relaxed_positions_A": [[6.85, 1.79, 7.05], [6.0, 6.82, 7.05], [2.91, 5.04, 7.06], [5.43, 4.25, 7.09], [4.9, 0.0, 7.09], [1.49, 2.57, 7.08], [3.94, 2.28, 8.24], [7.88, 4.55, 8.24], [4.91, 5.15, 9.82], [2.0, 6.83, 9.83], [0.97, 1.68, 9.82], [6.34, 2.68, 9.8], [3.09, 0.0, 9.8], [2.4, 4.15, 9.81], [7.88, 4.55, 11.24], [3.94, 2.28, 11.24], [6.93, 1.66, 12.65], [5.85, 6.82, 12.71], [2.98, 5.17, 12.67], [5.5, 4.15, 12.66], [4.72, 0.0, 12.85], [1.56, 2.69, 12.71], [4.01, 2.39, 14.17], [7.86, 4.45, 14.17], [4.91, 5.15, 15.56], [1.99, 6.8, 15.4], [0.96, 1.67, 15.58], [6.3, 2.8, 15.8], [3.25, 0.02, 15.2], [2.37, 4.06, 15.59], [0.19, 4.55, 17.29], [3.88, 2.22, 17.22], [2.91, 8.62, 7.05], [2.06, 13.65, 7.05], [6.85, 11.87, 7.06], [1.49, 11.07, 7.09], [0.96, 6.83, 7.09], [5.43, 9.4, 7.08], [7.88, 9.1, 8.24], [3.94, 11.37, 8.24], [0.97, 11.97, 9.82], [5.94, 0.0, 9.83], [4.91, 8.51, 9.82], [2.39, 9.5, 9.8], [7.03, 6.83, 9.8], [6.34, 10.98, 9.81], [3.94, 11.38, 11.24], [7.88, 9.1, 11.24], [2.98, 8.48, 12.64], [1.89, 0.01, 12.66], [6.92, 11.99, 12.67], [1.56, 10.97, 12.71], [0.81, 6.83, 12.74], [5.5, 9.51, 12.7], [-0.01, 9.19, 14.19], [4.0, 11.25, 14.2], [1.0, 12.03, 15.39], [5.95, 0.06, 15.51], [4.93, 8.52, 15.59], [2.32, 9.67, 15.69], [7.11, 6.79, 15.4], [6.38, 10.93, 15.86], [4.01, 11.47, 17.24], [0.05, 8.82, 17.21], [4.29, 1.13, 31.38], [0.51, 1.14, 31.38], [6.35, 11.4, 30.86], [0.88, 12.45, 30.11], [3.94, 12.45, 30.11], [6.35, 0.33, 29.89], [2.41, 1.21, 29.52], [7.78, 2.84, 29.3], [4.92, 2.84, 29.31], [2.41, 10.68, 28.89], [4.41, 0.33, 27.8], [0.4, 0.32, 27.8], [6.35, 3.48, 26.99], [0.97, 11.41, 26.65], [3.83, 11.4, 26.65], [6.34, 12.92, 26.15], [2.41, 0.17, 25.88], [7.8, 1.69, 25.4], [4.92, 1.72, 25.41], [2.4, 2.76, 25.15], [4.37, 12.79, 24.18], [0.43, 12.79, 24.18], [6.36, 2.34, 23.2], [0.95, 3.41, 22.94], [3.83, 3.38, 22.94], [6.31, 11.76, 22.45], [2.37, 12.64, 22.2], [7.59, 0.61, 21.62], [4.79, 0.55, 21.9], [2.27, 1.59, 21.47], [4.32, 11.73, 20.56], [0.38, 11.82, 20.58], [6.73, 1.48, 19.18], [1.51, 2.56, 18.8], [4.23, 2.37, 19.92], [6.24, 10.52, 18.43], [1.51, 10.93, 17.92], [7.2, 12.84, 17.53], [4.65, 13.62, 18.6], [1.95, 0.02, 17.84], [4.29, 7.96, 31.38], [0.51, 7.96, 31.38], [6.35, 4.57, 30.86], [0.88, 5.63, 30.11], [3.94, 5.62, 30.11], [6.35, 7.16, 29.89], [2.41, 8.04, 29.52], [7.78, 9.66, 29.3], [4.92, 9.66, 29.31], [2.41, 3.85, 28.89], [4.41, 7.16, 27.8], [0.4, 7.15, 27.8], [6.35, 10.31, 26.99], [0.97, 4.58, 26.65], [3.83, 4.58, 26.65], [6.34, 6.1, 26.15], [2.41, 7.0, 25.88], [7.8, 8.51, 25.4], [4.92, 8.55, 25.41], [2.4, 9.59, 25.15], [4.37, 5.97, 24.18], [0.43, 5.96, 24.18], [6.36, 9.17, 23.2], [0.95, 10.23, 22.94], [3.83, 10.2, 22.94], [6.39, 4.92, 22.41], [2.42, 5.75, 22.11], [7.86, 7.35, 21.84], [4.95, 7.36, 21.83], [2.47, 8.39, 21.52], [4.46, 4.92, 20.51], [0.53, 4.71, 20.42], [6.23, 8.19, 19.66], [0.69, 9.29, 19.88], [3.69, 9.53, 19.22], [5.7, 3.88, 18.19], [2.95, 4.77, 17.9], [0.96, 6.75, 18.67], [6.11, 6.58, 17.59], [3.38, 7.35, 17.76]], "largest_force_eV_per_A": 0.026}, "notes_on_the_results": {"warnings": ["The interface has rearranged, moving an atom of Pd in Pd₃Te₂ by 1.3 Å. The work includes that, and another search could end elsewhere."]}, "run_times": ["structure search with the learned potential PET-MAD and D3 (144 atoms): 671 s on 16 vCPUs (AMD EPYC).", "r²SCAN+rVV10 relaxation of a slab in our DFT code, 7 runs (64 to 144 atoms): 40 to 857 s each on 16 vCPUs (AMD EPYC, Intel Xeon).", "r²SCAN+rVV10 single point of a slab in our DFT code, 7 runs (64 to 144 atoms): 96 to 597 s each on 16 vCPUs (AMD EPYC, Intel Xeon)."]}